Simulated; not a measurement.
{"film": "amorphous GeS₂", "guest": "Cr", "method": "Plane-wave PAW DFT in our DFT code, at Γ, in fixed periodic cells with one added atom of the guest. Many starts were proposed by a learned potential, and r²SCAN found every structure here, with a cutoff of 330 eV, coarse grids and a held total spin. Energies are single points at those structures, with a free spin and the program's search for lower electronic states, in r²SCAN, r²SCAN+rVV10 and PBEsol at 570 eV, and in HSE06 and DD-PBE0 at 510 eV. (The cutoffs are smooth, and the program's warnings quote their upper ends, 10% higher.) Another method may prefer another site, spin or path than r²SCAN's. DD-PBE0 is PBE0 with 1/ε∞ of exact exchange, here 0.23. A full shell with a wide gap was tested for a magnetic state only in r²SCAN. There is no spin–orbit coupling, and no thermal or zero-point term. A cell's highest filled and lowest empty Kohn–Sham levels are given where they lie at the guest, shifted for its images, which can put them outside the gap.", "cells": "The film is modelled by 6 periodic cells, with no surface, which were chosen from 10 for a low energy and a wide gap. First a learned NEP potential quenched them from the melt at a median rate of about 0.5 K/ps under 0.3 GPa, and the learned PET-MAD-S 1.6 annealed those. r²SCAN, in an earlier build of our DFT code, then aged each by keeping whichever of over 100 local disturbances lowered it, and r²SCAN+rVV10 relaxed it to zero stress. This record uses 2 of them. ", "check_against_measurements": "We found no measured energy of solution or charge level to check these against. In As₂Se₃, cells with Cu, Ag or Au are stablest at −1 at mid-gap, while tracers of all three drift as about +1 in the real glass. In HSE06, +1 lies under 0.1 eV higher (4% of the gap or less). The guest's Bader charge is nearly the same at both, so the glass holds the two further electrons. Ten ions' bonds in silica, two silicate glasses and As₂Se₃ were a mean of 3.7% from those in X-ray absorption, and mostly too long, which missed our mark of 3%. The measured ions have compensating charges nearby, which these lack, and six are in a glass of another composition.", "known_errors": "Cells scatter by a median 0.14 eV, and in 10 trials another seed's first search moved the stablest energy by a mean of 0.15 eV (each about 6% of a typical one), and at worst by 0.65 eV. In cells four times as large, 9 energies at charge +1 moved by a mean of 0.02 eV (about 1%), 16 at +2 by 0.10 eV (2%), and 10 at higher charges by 0.25 eV (5%), and at worst by 0.53 eV. About a tenth of charged sites have a potential that is centred away from the guest, and can be further off. VASP's r²SCAN, at the same structures, differed from 21 energies of solution by a mean of 0.04 eV (1.5%). A search twice as hard found a site over 0.1 eV lower for 16 of 81 charges, and ended that much higher for 3. Real films have rarer and deeper sites, and other defects, than a few small cells do, and their density may differ.", "film_alone": {"atoms_in_a_cell": {"Ge": 34, "S": 68}, "density_g_per_cm3": 2.77, "r²SCAN_permittivity_at_Γ_as_a_median_of_three_cells": {"static": 6.29, "optical": 4.33}, "flaws_summed_over_these_cells": {"Ge with 2 bonds": 3, "Ge with 3 bonds": 2}}, "definitions": "An energy of solution is that of moving one atom from its own crystal (antiferromagnetic bcc Cr, relaxed in each semilocal method on a dense mesh), or from the vacuum, to the lowest site found in a cell. Any electrons go to or from the middle of that method's gap. A real contact sets another Fermi level, and each eV higher adds the charge × 1 eV, so a negative energy needn't mean that the metal dissolves. A charge is the whole cell's, and needn't be the guest's oxidation state. Its images are corrected by Kumagai and Oba's scheme. Charges from 0 to +4 were tried. A learned potential relaxed over 100 starts in a cell, in its voids and its bonds, and at each charge r²SCAN relaxed the lowest few and some others. The guest replaces no atom, so a slow reaction with the film could end lower. A charge has values only if r²SCAN leaves no loose electron, hole or spin in the film in at least half of the cells, though the film's own bonds may take up or give a pair of electrons. A level under 0 or over the gap lies in a band. Two of the film's atoms count as bonded up to 0.33 Å over their covalent radii's sum, unless both are Si, Ge, B or P and they share two or more N, O or C neighbours. A bond is listed as broken or made only if their distance also changes by over 0.5 Å, and a metal's contacts with metals, Si or Ge aren't listed.", "stablest_charge_at_mid-gap": {"r²SCAN": "0", "r²SCAN+rVV10": "0", "PBEsol": "0", "HSE06": "0", "DD-PBE0": "0"}, "its_mean_energy_of_solution_eV": {"from_its_crystal": {"r²SCAN": -0.99, "r²SCAN+rVV10": -1.01, "PBEsol": -0.21}, "from_the_free_atom": {"r²SCAN": -4.47, "r²SCAN+rVV10": -4.76, "PBEsol": -4.96, "HSE06": -4.13, "DD-PBE0": -4.16}}, "references'_moments_μB": {"the_free_atom": 6.0, "an_atom_of_its_crystal": {"r²SCAN": 2.4, "r²SCAN+rVV10": 2.4, "PBEsol": 0.0}}, "methods_agree_on": {"the_stablest_charge": true, "the_sign_from_its_crystal": true, "the_sign_from_the_free_atom": true}, "by_charge": {"0": {"mean_from_its_crystal_eV": {"r²SCAN": -0.99, "r²SCAN+rVV10": -1.01, "PBEsol": -0.21}, "mean_from_the_free_atom_eV": {"r²SCAN": -4.47, "r²SCAN+rVV10": -4.76, "PBEsol": -4.96, "HSE06": -4.13, "DD-PBE0": -4.16}, "r²SCAN_lowest_sites": {"cell 1": {"from_its_crystal_eV": -0.85, "film's_bonds_changed": {"broken": {"Ge–S": 1}}, "neighbours_Å": "S 2.44, S 2.45, S 2.45, Ge 2.48, S 2.88", "guest's_Bader_charge_e": 1.1, "cell's_moment_μB": 4.0, "guest's_Hirshfeld_moment_μB": 3.76, "highest_filled_level": {"share_on_the_guest": 0.58}, "atoms_within_3.6_Å_of_the_guest_xyz": "S -1.92 0.48 1.43; S 1.36 1.99 0.40; S 1.48 -0.74 -1.82; Ge -0.87 -2.31 -0.21; S 0.86 -2.43 1.29; Ge 2.45 -2.55 -0.38"}, "cell 2": {"from_its_crystal_eV": -1.12, "film's_bonds_changed": "none", "neighbours_Å": "S 2.40, S 2.46, S 2.48, S 2.50, S 2.70, Ge 3.17", "guest's_Bader_charge_e": 1.21, "cell's_moment_μB": 4.0, "guest's_Hirshfeld_moment_μB": 3.66, "highest_filled_level": {"share_on_the_guest": 0.5}, "lowest_empty_level": {"share_on_the_guest": 0.54}, "atoms_within_3.6_Å_of_the_guest_xyz": "S 1.27 0.70 1.91; S -0.63 -1.94 1.38; S -1.91 -0.56 -1.49; S 1.71 0.67 -1.69; S -1.99 1.21 1.36; Ge -0.88 -0.07 3.05; Ge -2.42 -2.21 0.06; Ge 2.83 -0.89 2.03"}}}, "+1": {"mean_from_its_crystal_eV": {"r²SCAN": -0.53, "r²SCAN+rVV10": -0.56, "PBEsol": 0.11}, "mean_from_the_free_atom_eV": {"r²SCAN": -4.02, "r²SCAN+rVV10": -4.31, "PBEsol": -4.63, "HSE06": -3.55, "DD-PBE0": -3.59}, "r²SCAN_lowest_sites": {"cell 1": {"from_its_crystal_eV": -0.55, "charge_correction_in_that_eV": 0.24, "film's_bonds_changed": {"broken": {"Ge–S": 1}}, "neighbours_Å": "S 2.34, S 2.40, S 2.42, S 2.43, Ge 2.46", "guest's_Bader_charge_e": 1.27, "cell's_moment_μB": 3.0, "guest's_Hirshfeld_moment_μB": 3.02, "lowest_empty_level": {"share_on_the_guest": 0.53}, "atoms_within_3.6_Å_of_the_guest_xyz": "S 0.67 -1.92 1.16; S 1.39 -0.57 -1.88; S -1.92 0.61 1.33; S 1.21 2.09 0.30; Ge -1.08 -2.18 -0.37; Ge 2.37 -2.34 -0.44"}, "cell 2": {"charge_correction_in_that_eV": 0.14, "film's_bonds_changed": "none", "neighbours_Å": "S 2.40, S 2.44, S 2.49, S 2.49, S 2.79", "guest's_Bader_charge_e": 1.22, "cell's_moment_μB": 3.0, "guest's_Hirshfeld_moment_μB": 3.67, "highest_filled_level": {"share_on_the_guest": 0.57}, "atoms_within_3.6_Å_of_the_guest_xyz": "S 1.23 0.71 1.94; S -0.60 -1.94 1.34; S -1.96 -0.52 -1.44; S 1.72 0.70 -1.66; S -2.04 1.21 1.46; Ge -0.81 -0.13 3.04; Ge -2.44 -2.18 0.10"}}}, "+2": {"mean_from_its_crystal_eV": {"r²SCAN": 0.56, "r²SCAN+rVV10": 0.55, "PBEsol": 1.04}, "mean_from_the_free_atom_eV": {"r²SCAN": -2.93, "r²SCAN+rVV10": -3.2, "PBEsol": -3.71, "HSE06": -2.47, "DD-PBE0": -2.5}, "r²SCAN_lowest_sites": {"cell 1": {"from_its_crystal_eV": 0.83, "charge_correction_in_that_eV": 0.82, "film's_bonds_changed": "none", "neighbours_Å": "S 2.41, S 2.45, S 2.45, S 2.52, S 2.63", "guest's_Bader_charge_e": 1.23, "cell's_moment_μB": 4.0, "guest's_Hirshfeld_moment_μB": 3.64, "highest_filled_level": {"share_on_the_guest": 0.56}, "lowest_empty_level": {"share_on_the_guest": 0.54}, "atoms_within_3.6_Å_of_the_guest_xyz": "S 1.50 -1.87 -0.16; S 1.89 1.29 -0.88; S -1.81 -0.69 1.50; S -1.10 2.26 0.06; S -0.84 -0.19 -2.48; Ge 1.02 3.06 0.14; Ge -1.39 1.97 -2.20; S 1.50 -0.37 3.15"}, "cell 2": {"from_its_crystal_eV": 0.29, "charge_correction_in_that_eV": 0.75, "film's_bonds_changed": {"broken": {"Ge–S": 1}, "made": {"Ge–S": 1}}, "neighbours_Å": "S 2.32, S 2.36, S 2.40, S 2.42, S 2.44, Ge 2.97", "guest's_Bader_charge_e": 1.38, "cell's_moment_μB": 2.0, "guest's_Hirshfeld_moment_μB": 2.86, "lowest_empty_level": {"share_on_the_guest": 0.54}, "atoms_within_3.6_Å_of_the_guest_xyz": "S -0.01 1.43 1.83; S 0.70 -1.90 1.22; S -2.30 -0.68 -0.03; S 2.33 0.56 -0.29; S -0.52 1.88 -1.46; Ge 2.14 -0.11 2.05; Ge 0.05 3.16 0.37; Ge -2.67 1.09 -1.42"}}}, "+3": {"mean_from_its_crystal_eV": {"r²SCAN": 1.93, "r²SCAN+rVV10": 1.87, "PBEsol": 2.23}, "mean_from_the_free_atom_eV": {"r²SCAN": -1.56, "r²SCAN+rVV10": -1.88, "PBEsol": -2.51, "HSE06": -0.87, "DD-PBE0": -0.92}, "r²SCAN_lowest_sites": {"cell 1": {"from_its_crystal_eV": 1.86, "charge_correction_in_that_eV": 1.33, "film's_bonds_changed": {"broken": {"Ge–S": 1, "S–S": 1}, "made": {"Ge–S": 1}}, "neighbours_Å": "S 2.31, S 2.34, S 2.52, S 2.54, S 2.58, S 2.63", "guest's_Bader_charge_e": 1.39, "cell's_moment_μB": 3.0, "guest's_Hirshfeld_moment_μB": 2.91, "highest_filled_level": {"share_on_the_guest": 0.15}, "lowest_empty_level": {"share_on_the_guest": 0.51}, "atoms_within_3.6_Å_of_the_guest_xyz": "S -0.97 -2.10 -0.04; S 1.08 0.03 -2.08; S -2.03 0.96 -1.15; S 0.39 2.47 0.45; S 2.17 -0.98 1.00; S -0.92 -0.46 2.42; Ge -0.73 0.66 -3.07; Ge 0.78 -1.99 2.46; Ge -1.59 3.09 -0.56"}, "cell 2": {"from_its_crystal_eV": 2.0, "charge_correction_in_that_eV": 1.77, "film's_bonds_changed": {"broken": {"Ge–S": 1}}, "neighbours_Å": "S 2.35, S 2.35, S 2.43, S 2.43, S 2.62", "guest's_Bader_charge_e": 1.39, "cell's_moment_μB": 3.0, "guest's_Hirshfeld_moment_μB": 2.95, "lowest_empty_level": {"share_on_the_guest": 0.58}, "atoms_within_3.6_Å_of_the_guest_xyz": "S 1.53 1.74 -0.40; S 1.19 -1.32 -1.54; S 1.20 0.02 2.11; S -1.46 1.29 -1.45; S -1.08 -2.34 0.53; Ge 2.21 0.65 -2.18; S -2.87 0.21 1.90"}}}, "+4": {"mean_from_its_crystal_eV": {"r²SCAN": 3.9, "r²SCAN+rVV10": 3.84, "PBEsol": 4.03}, "mean_from_the_free_atom_eV": {"r²SCAN": 0.41, "r²SCAN+rVV10": 0.1, "PBEsol": -0.71, "HSE06": 1.23, "DD-PBE0": 1.2}, "r²SCAN_lowest_sites": {"cell 1": {"from_its_crystal_eV": 3.97, "charge_correction_in_that_eV": 2.41, "film's_bonds_changed": {"broken": {"S–S": 1}, "made": {"Ge–S": 1}}, "neighbours_Å": "S 2.30, S 2.32, S 2.50, S 2.54, S 2.57, S 2.70", "guest's_Bader_charge_e": 1.39, "cell's_moment_μB": 2.0, "guest's_Hirshfeld_moment_μB": 2.83, "atoms_within_3.6_Å_of_the_guest_xyz": "S -0.74 -2.16 -0.26; S 1.12 0.11 -2.03; S -2.00 0.97 -1.15; S 0.35 2.46 0.50; S 2.19 -0.78 1.10; S -0.88 -0.44 2.51; Ge -0.68 0.73 -3.07; Ge 0.95 -1.76 2.72; Ge -1.60 3.12 -0.50"}, "cell 2": {"from_its_crystal_eV": 3.83, "charge_correction_in_that_eV": 3.08, "film's_bonds_changed": "none", "neighbours_Å": "S 2.39, S 2.40, S 2.46, S 2.49, S 2.56, S 2.58", "guest's_Bader_charge_e": 1.41, "cell's_moment_μB": 4.0, "guest's_Hirshfeld_moment_μB": 2.95, "lowest_empty_level": {"share_on_the_guest": 0.54}, "atoms_within_3.6_Å_of_the_guest_xyz": "S -0.23 -2.16 -0.98; S -2.34 0.03 0.55; S 0.08 2.39 0.61; S 0.32 -1.16 2.18; S 2.55 -0.15 -0.16; S -0.21 0.93 -2.39; Ge -2.26 2.30 0.40; Ge 0.61 2.87 -1.57; Ge -1.83 -0.58 2.73; Ge 0.23 -3.18 1.00"}}}}, "doubts": ["Some of these results are doubtful; see the notes after them."], "notes_on_the_results": {"doubts": ["No lower charge than the stablest was tried.", "At charge 0 in cell 1, the guest binds to or undoes a flaw of the cell's own (Ge with 2 bonds), which may hold some of the charge, and may be rarer in a real film.", "At charge 0 in cell 2, the guest binds to or undoes a flaw of the cell's own (Ge with 3 bonds), which may hold some of the charge, and may be rarer in a real film.", "At charge 0 in cell 2, the film ends 0.37 eV lower in r²SCAN once the guest is taken out again, and that gain isn't counted.", "At charge +1 in cell 1, the guest binds to or undoes a flaw of the cell's own (Ge with 2 bonds), which may hold some of the charge, and may be rarer in a real film.", "At charge +1 in cell 2, in r²SCAN, r²SCAN+rVV10 and PBEsol, a hole lies in the film, or in a new bond between its anions.", "At charge +1 in cell 2, in HSE06 and DD-PBE0, much of the spin lies in the film, away from the guest.", "At charge +1 in cell 2, the film ends 0.37 eV lower in r²SCAN once the guest is taken out again, and that gain isn't counted.", "At charge +2 in cell 2, in r²SCAN, r²SCAN+rVV10 and PBEsol, a hole lies in the film, or in a new bond between its anions.", "At charge +2 in cell 2, in HSE06 and DD-PBE0, much of the spin lies in the film, away from the guest.", "At charge +2 in cell 2, the state in r²SCAN, r²SCAN+rVV10, PBEsol, HSE06 and DD-PBE0 has a moment of about 2 μB, but the structure was found with 4.", "At charge +2 in cell 2, the guest binds to or undoes a flaw of the cell's own (Ge with 3 bonds), which may hold some of the charge, and may be rarer in a real film.", "At charge +3 in cell 1, the guest binds to or undoes a flaw of the cell's own (Ge with 2 bonds), which may hold some of the charge, and may be rarer in a real film.", "At charge +4 in cell 1, the guest binds to or undoes a flaw of the cell's own (Ge with 2 bonds), which may hold some of the charge, and may be rarer in a real film.", "At charge +4 in cell 2, in r²SCAN, r²SCAN+rVV10 and PBEsol, a hole lies in the film, or in a new bond between its anions.", "At charge +4 in cell 2, in HSE06 and DD-PBE0, much of the spin lies in the film, away from the guest.", "At charge +4 in cell 2, the state in r²SCAN, r²SCAN+rVV10, PBEsol, HSE06 and DD-PBE0 has a moment of about 4 μB, but the structure was found with 2."]}, "run_times": ["the guest's starting places, by geometry alone, 2 runs: 9 to 12 s each on 4 vCPUs (AMD EPYC 9755).", "relaxations with a learned potential, and not DFT, 20 runs (103 atoms): 3 to 16 s each on one shared H100.", "relaxations at each charge, in r²SCAN at the searches' cutoff, in our DFT code, 2 runs (103 atoms): 402 to 411 s each on one H100.", "single points in r²SCAN, then r²SCAN+rVV10, then PBEsol, with the search for lower states, in our DFT code, 12 runs (102 to 103 atoms): 80 to 1,454 s each on 8 vCPUs (AMD EPYC, AMD EPYC 9755).", "single points in HSE06, then DD-PBE0, with the search for lower states, in our DFT code, 2 runs (102 atoms): 15 to 22 s each on one H200.", "single points in HSE06, then DD-PBE0, with the search for lower states, in our DFT code, 10 runs (103 atoms): 36 to 51 s each on one H100.", "relaxations of the film with the guest taken out, in r²SCAN at the searches' cutoff, in our DFT code, 2 runs (102 atoms): 1,154 to 1,407 s each on 4 vCPUs (AMD EPYC 9755).", "single points in r²SCAN, with the search for lower states, in our DFT code, 2 runs (102 atoms): 231 to 392 s each on 8 vCPUs (AMD EPYC 9755).", "relaxations at each charge, in r²SCAN at the searches' cutoff, in our DFT code (103 atoms): 5,543 s on 4 vCPUs (AMD EPYC 9755).", "the free atom in r²SCAN, in our DFT code (1 atoms): 26 s on 8 vCPUs (AMD EPYC).", "the free atom in r²SCAN+rVV10, in our DFT code (1 atoms): 35 s on 8 vCPUs (AMD EPYC).", "the free atom in PBEsol, in our DFT code (1 atoms): 19 s on 8 vCPUs (AMD EPYC).", "the free atom in HSE06, in our DFT code (1 atoms): 29 s on 8 vCPUs (AMD EPYC).", "the free atom in DD-PBE0, in our DFT code (1 atoms): 36 s on 8 vCPUs (AMD EPYC 9755).", "the guest's own crystal, relaxed in r²SCAN, in our DFT code (2 atoms): 11 s on 8 vCPUs (AMD EPYC).", "the guest's own crystal, relaxed in r²SCAN+rVV10, in our DFT code (2 atoms): 11 s on 8 vCPUs (AMD EPYC).", "the guest's own crystal, relaxed in PBEsol, in our DFT code (2 atoms): 16 s on 8 vCPUs (AMD EPYC)."]}